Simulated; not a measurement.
{"material": "amorphous Al₄₆Pb₂₃Ge₁₆Zr₁₅ oxide", "family": "optical oxide films and glasses", "design": {"base": "Al", "second": "Zr", "second_percent": 15, "third": "Pb", "third_percent": 23, "fourth": "Ge", "fourth_percent": 16}, "nominal_atomic_percent": {"Al": 18.11, "Ge": 6.3, "O": 60.63, "Pb": 9.06, "Zr": 5.91}, "method": "One cell of this glass, which learned potentials quenched from the melt and DFT then relaxed. One cell's values scatter about the glass's. Springs kept the hot anions from pairing. So fast a quench leaves more disorder than a real glass has, and the composition may really crystallise or unmix. VASP then calculated the cells in r²SCAN+rVV10 at one k-point, without spin. A learned potential proposes how the ions follow a strain or a field, and directions in which it slides are pinned. That can leave one cell's modulus a fifth too high. The moduli are Voigt's averages, an upper bound. Neighbours are counted within 1.32 times the cation's usual distance to its three nearest anions, and their means are over the cations. The mean bond length averages each kind of bond's median. The formation energy is from the elements' crystals and molecules, with no correction. The electrons' responses are plain r²SCAN's. The spectrum is of independent electrons on a finer mesh, with the empty bands raised by HSE06's shift. Tauc's line is fitted where α is 30,000 to 200,000 per cm, and no gap is given where it ends well below the cells' lowest transitions. The index is at 633 nm, from ε∞ in a finite field, with that spectrum's dispersion.", "check_against_measurements": {"summary": "Against measurements on dense films and bulk glasses of oxides and oxynitrides, this method's mean error, and its root-mean-square error in a change, were: density 1% low and 5% (45 cases); Young's modulus 18% low and 21% (29 cases); index 1% high and 3% (34 cases); dielectric constant κ 3% low and 37% (76 cases); Tauc gap 13% low and 23% (31 cases, and 1 with no value). Over amorphous materials of all sorts, they were 1% high and 2% for 50 bond lengths, and 1% high and 13% for 53 coordination numbers. No formation energy or thermal conductivity was compared.", "properties": {"density": {"bar": "met", "least_change_taken_as_resolved": "12%"}, "Young's modulus": {"bar": "missed, with an error in a change of 21% (23% among films), against a bar of 11% and 64% for predicting no change", "least_change_taken_as_resolved": "26%"}, "refractive index": {"bar": "missed, with an error in a change of 4.1% among films, against a bar of 3.5% and 19% for predicting no change", "least_change_taken_as_resolved": "7%"}, "dielectric constant κ": {"bar": "missed, with an error in a change of 37% (45% among films), against a bar of 15% and 90% for predicting no change", "least_change_taken_as_resolved": "57%"}, "Tauc gap": {"bar": "missed, with an error in a change of 23%, against a bar of 9% and 39% for predicting no change", "least_change_taken_as_resolved": "26%"}, "mean bond length": {"bar": "missed, with an error in a change of 2.7% among films, against a bar of 2% and 22% for predicting no change", "least_change_taken_as_resolved": "4%"}, "mean coordination number": {"bar": "missed, with an error in a change of 13% (15% among films), against a bar of 10% and 69% for predicting no change", "least_change_taken_as_resolved": "17%"}}}, "atoms_in_the_cell": {"Al": 18, "Ge": 7, "O": 62, "Pb": 9, "Zr": 6}, "density_g_per_cm3": 5.171, "youngs_modulus_gpa": 72.193, "mean_coordination": 4.8, "mean_bond_length_angstrom": 2.038, "formation_energy_ev_per_atom": -2.641, "static_dielectric_constant": 13.442, "refractive_index": 1.955, "tauc_gap_ev": 3.952, "bulk_modulus_gpa": 63.295, "shear_modulus_gpa": 27.556, "electronic_dielectric_constant": 3.678, "hse06_gap_between_levels_at_gamma_ev": 4.189, "failures": [], "structure_from_the_learned_potential": {"cubic_cell_side_angstrom": 11.235, "positions_angstrom": {"Al": [[4.87, 10.483, 9.272], [9.117, 0.084, 2.568], [0.002, 2.497, 9.87], [6.492, 5.026, 10.051], [5.513, 3.948, 3.584], [8.612, 5.834, 7.842], [8.21, 3.001, 3.36], [5.867, 7.347, 8.493], [6.32, 5.981, 5.695], [7.459, 9.338, 1.635], [6.158, 2.005, 10.687], [9.296, 7.73, 2.444], [8.569, 3.057, 9.044], [0.192, 6.145, 4.211], [0.5, 1.235, 1.793], [8.796, 7.696, 5.292], [10.461, 0.966, 7.41], [7.148, 5.714, 1.826]], "Ge": [[5.946, 1.721, 7.619], [10.207, 3.554, 5.867], [7.948, 1.112, 5.592], [5.912, 8.731, 4.315], [0.059, 9.536, 9.039], [0.389, 8.545, 6.315], [1.127, 4.879, 0.365]], "O": [[6.526, 2.516, 3.361], [7.589, 7.325, 2.35], [10.849, 0.053, 2.633], [3.891, 3.448, 3.199], [7.842, 2.501, 10.665], [5.469, 1.658, 1.02], [7.598, 11.134, 1.445], [0.715, 6.922, 5.706], [7.63, 4.672, 8.753], [5.539, 7.03, 4.456], [5.335, 6.334, 9.807], [0.102, 10.713, 7.723], [4.349, 2.311, 7.466], [10.905, 4.624, 1.26], [3.508, 7.697, 2.138], [7.593, 5.668, 0.085], [5.525, 5.227, 2.302], [0.806, 8.244, 8.058], [3.335, 10.865, 8.529], [9.851, 8.605, 6.359], [2.67, 4.495, 1.146], [9.993, 7.436, 0.87], [7.562, 2.335, 7.684], [8.061, 6.308, 6.119], [1.516, 2.392, 2.695], [9.875, 7.086, 3.966], [9.864, 6.443, 9.017], [1.172, 3.899, 10.119], [9.121, 1.995, 2.274], [3.349, 2.066, 10.795], [4.44, 9.433, 4.959], [5.887, 0.778, 9.255], [9.894, 3.816, 10.049], [9.659, 9.193, 9.554], [6.019, 9.566, 2.73], [6.13, 4.411, 5.101], [7.642, 7.338, 8.557], [8.732, 2.764, 5.069], [1.048, 9.884, 10.395], [9.147, 0.275, 6.477], [11.183, 2.18, 6.33], [7.448, 8.842, 5.175], [5.553, 9.055, 8.61], [8.997, 9.437, 2.543], [1.285, 1.44, 9.096], [2.011, 0.493, 1.128], [7.327, 8.658, 0.011], [7.899, 0.393, 3.977], [4.092, 0.652, 2.985], [10.964, 1.964, 0.344], [11.082, 4.44, 4.639], [1.216, 6.359, 2.811], [3.039, 5.525, 4.63], [1.521, 9.63, 5.584], [5.364, 6.524, 7.055], [9.776, 4.495, 7.241], [5.531, 3.571, 10.18], [4.172, 10.332, 10.873], [9.9, 1.786, 8.805], [6.299, 0.751, 6.132], [1.29, 6.487, 10.853], [8.265, 4.455, 2.397]], "Pb": [[8.029, 9.653, 7.795], [3.434, 7.347, 5.99], [3.513, 3.708, 9.184], [0.647, 5.809, 8.547], [4.841, 8.156, 0.242], [1.015, 8.144, 1.112], [2.805, 9.978, 3.403], [2.186, 3.248, 4.707], [2.341, 0.472, 6.858]], "Zr": [[3.293, 5.804, 2.686], [6.081, 0.637, 2.634], [3.317, 2.139, 1.623], [9.398, 3.403, 0.724], [2.402, 0.277, 10.357], [8.791, 7.447, 10.477]]}}, "structure_relaxed_by_dft": {"cubic_cell_side_angstrom": 11.22, "positions_angstrom": {"Al": [[4.858, 10.478, 9.252], [9.105, 0.079, 2.566], [11.212, 2.494, 9.867], [6.476, 5.023, 10.035], [5.507, 3.937, 3.587], [8.597, 5.832, 7.83], [8.202, 3.005, 3.359], [5.852, 7.342, 8.482], [6.313, 5.968, 5.686], [7.442, 9.313, 1.632], [6.143, 2.007, 10.667], [9.285, 7.719, 2.432], [8.562, 3.065, 9.017], [0.179, 6.129, 4.189], [0.499, 1.239, 1.793], [8.78, 7.689, 5.282], [10.473, 0.969, 7.415], [7.134, 5.712, 1.818]], "Ge": [[5.933, 1.729, 7.597], [10.194, 3.552, 5.863], [7.947, 1.115, 5.596], [5.894, 8.715, 4.312], [0.068, 9.519, 9.034], [0.381, 8.507, 6.317], [1.131, 4.869, 0.394]], "O": [[6.524, 2.513, 3.363], [7.574, 7.33, 2.325], [10.837, 0.056, 2.64], [3.89, 3.433, 3.21], [7.829, 2.504, 10.635], [5.467, 1.685, 1.025], [7.588, 11.113, 1.436], [0.697, 6.885, 5.697], [7.619, 4.668, 8.742], [5.552, 7.003, 4.429], [5.317, 6.327, 9.792], [0.121, 10.686, 7.704], [4.337, 2.33, 7.439], [10.885, 4.605, 1.284], [3.526, 7.715, 2.193], [7.576, 5.656, 0.082], [5.52, 5.209, 2.299], [0.81, 8.215, 8.06], [3.322, 10.848, 8.502], [9.829, 8.587, 6.359], [2.685, 4.492, 1.162], [9.981, 7.423, 0.86], [7.56, 2.342, 7.638], [8.052, 6.299, 6.111], [1.514, 2.39, 2.702], [9.853, 7.077, 3.957], [9.848, 6.453, 8.993], [1.178, 3.872, 10.142], [9.091, 1.991, 2.264], [3.364, 2.063, 10.762], [4.422, 9.408, 4.975], [5.877, 0.787, 9.234], [9.889, 3.831, 10.031], [9.647, 9.192, 9.549], [6.004, 9.553, 2.726], [6.124, 4.392, 5.106], [7.623, 7.324, 8.552], [8.728, 2.763, 5.059], [1.061, 9.858, 10.396], [9.157, 0.274, 6.476], [11.181, 2.183, 6.327], [7.436, 8.838, 5.176], [5.536, 9.046, 8.599], [8.988, 9.424, 2.535], [1.252, 1.439, 9.086], [2.01, 0.509, 1.116], [7.293, 8.655, 11.219], [7.897, 0.39, 3.978], [4.1, 0.64, 2.972], [10.926, 1.955, 0.35], [11.044, 4.433, 4.616], [1.224, 6.344, 2.804], [3.058, 5.515, 4.639], [1.53, 9.579, 5.581], [5.363, 6.523, 7.039], [9.755, 4.484, 7.244], [5.519, 3.57, 10.149], [4.178, 10.337, 10.861], [9.878, 1.789, 8.795], [6.293, 0.727, 6.132], [1.283, 6.477, 10.847], [8.252, 4.462, 2.401]], "Pb": [[8.007, 9.663, 7.764], [3.413, 7.338, 6.016], [3.496, 3.708, 9.157], [0.639, 5.767, 8.553], [4.817, 8.163, 0.234], [1.009, 8.147, 1.11], [2.809, 9.953, 3.368], [2.192, 3.237, 4.725], [2.348, 0.383, 6.754]], "Zr": [[3.306, 5.81, 2.701], [6.09, 0.638, 2.628], [3.322, 2.137, 1.618], [9.368, 3.404, 0.722], [2.389, 0.299, 10.319], [8.774, 7.456, 10.447]]}}, "run_times": ["melt and quench on the learned potential PET-MAD-S 1.6, 6 runs (99 to 102 atoms): 3,964 to 5,429 s each on 4 vCPUs (AMD EPYC, Intel Xeon).", "r²SCAN+rVV10 relaxation in VASP, 6 runs (99 to 102 atoms): 470 to 1,671 s each on 16 vCPUs (AMD EPYC, Intel Xeon).", "r²SCAN response to a field in VASP, 4 runs (99 to 102 atoms): 1,391 to 2,349 s each on 16 vCPUs (AMD EPYC, Intel Xeon).", "r²SCAN response to a field in VASP (again, by damped steps, as the Born charges had missed their sum rule), 4 runs (99 to 102 atoms): 1,720 to 3,791 s each on 16 vCPUs (AMD EPYC).", "r²SCAN+rVV10 force constants in VASP, 4 runs (99 to 102 atoms): 624 to 956 s each on 16 vCPUs (AMD EPYC).", "r²SCAN+rVV10 elastic constants in VASP, 5 runs (99 to 102 atoms): 1,424 to 1,555 s each on 16 vCPUs (AMD EPYC, Intel Xeon).", "HSE06 levels in VASP, 4 runs (99 to 102 atoms): 136 to 349 s each on 16 vCPUs (AMD EPYC).", "r²SCAN optical spectrum in VASP, 4 runs (99 to 102 atoms): 481 to 931 s each on 16 vCPUs (AMD EPYC, Intel Xeon).", "r²SCAN+rVV10 elastic constants in VASP, with no result: 1,684 s on 16 vCPUs (AMD EPYC)."]}